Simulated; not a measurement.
{"formula": "NaLiAc2Te4", "space_group": "P2/m", "property": "electric field gradients and quadrupole couplings", "method": {"name": "r²SCAN+rVV10", "program": "dft", "known_error": "In our tests on 74 crystals, 83 quadrupole couplings of various elements lay typically 10% from the measured ones, and within 25% four times in five, though small ones can be far off."}, "notes": ["The gradients are for atoms at rest. Vzz is the tensor's principal value of largest size. A coupling is the size of eQVzz/h, for the isotope's tabulated quadrupole moment Q (Stone, IAEA, INDC(NDS)-0833, 2021). A site's number counts its element's sites in the structure's order.", "Spin–orbit coupling is left out, which can move the gradients at and beside Te. In our tests it moved some heavy elements' by next to nothing, and Bi's in Bi₂Se₃ by over half.", "We haven't compared a gradient at Ac1 and Ac2 with measurement, so the known error doesn't cover it.", "The remaining notes are on the crystal's structure and ground state.", "The gap in r²SCAN+rVV10 is typically 20 to 30% too narrow, by our tests.", "With spin–orbit coupling a gap in r²SCAN+rVV10 is usually too narrow, so it needn't be nearer the real one than the gap without."], "structure": {"cell": {"a": 7.768, "b": 4.715, "c": 8.166, "beta": 110.51}, "sites": [["Na", "1a", 0, 0, 0], ["Li", "1f", 0, 0.5, 0.5], ["Ac", "1e", 0.5, 0.5, 0], ["Ac", "1g", 0.5, 0, 0.5], ["Te", "2m", 0.2372, 0, 0.7429], ["Te", "2n", 0.2396, 0.5, 0.2494]], "relaxed_in": "r²SCAN+rVV10", "starting_structure": "a calculated one from the Alexandria database"}, "values": {"sites": {"Na": {"Vzz_1e21_V_per_m2": 0.116, "asymmetry": 0.13, "Vzz_axis": "at 56° to its shortest bond (to Te)", "isotope": "23Na", "quadrupole_coupling_size_MHz": 0.291, "highest_NQR_line_MHz": 0.146}, "Li": {"Vzz_1e21_V_per_m2": 0.012, "asymmetry": 0.11, "isotope": "7Li", "quadrupole_coupling_size_MHz": 0.012, "highest_NQR_line_MHz": 0.006}, "Ac1": {"Vzz_1e21_V_per_m2": 3.42, "asymmetry": 0.25}, "Ac2": {"Vzz_1e21_V_per_m2": 2.75, "asymmetry": 0.32}, "Te1": {"Vzz_1e21_V_per_m2": -2.81, "asymmetry": 0.21}, "Te2": {"Vzz_1e21_V_per_m2": 2.81, "asymmetry": 0.47}}}, "ground_state": {"method": "r²SCAN+rVV10", "program": "dft", "energy_above_hull_meV_per_atom": 45, "magnetic_order": "none"}, "run_times": {"this_property": ["r²SCAN+rVV10 single point with electric field gradients (8 atoms, 140 k-points): 45 s on 4 vCPUs (Intel Xeon)."]}}